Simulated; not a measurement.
{"formula": "La3Fe4Ga4", "space_group": "I-43m", "property": "magnetic moments under pressure", "method": {"name": "r²SCAN, from cells of slightly less and more volume with the shape and atoms relaxed, at 0 K", "program": "dft", "known_error": "In our tests of r²SCAN on three strongly magnetic metals, the net moment's fall with pressure was within 12% of the measured one in two of them, but three times too small in YFe₂, and in 29 crystals whose d ln m/d ln V was 1 or more, another meta-GGA found no magnetic order in half, and typically differed by a factor of two in the rest."}, "notes": ["The remaining notes are on the crystal's structure and ground state.", "r²SCAN puts the magnetic metals Cr, Fe and Co too low in energy beside many of their compounds, so one that has been made can seem unstable, most of all where that element is among its competing phases.", "A non-collinear magnetic order, of which none was calculated, may be lower.", "r²SCAN can give a metal moments that are too large, or that the real one lacks, and can choose the wrong order."], "caution": "The crystal's structure or ground state is in some doubt; see the notes after the results.", "structure": {"cell": {"a": 7.679}, "sites": [["La", "6b", 0, 0.5, 0.5], ["Fe", "8c", 0.1145, 0.1145, 0.1145], ["Ga", "8c", 0.3003, 0.3003, 0.3003]], "relaxed_in": "r²SCAN", "starting_structure": "a calculated one from the Alexandria database"}, "values": {"log_moment_slope_with_log_volume": 0.68, "hydrostatic_bulk_modulus_GPa": 74.4}, "ground_state": {"method": "r²SCAN", "program": "dft", "energy_above_hull_meV_per_atom": 159, "magnetic_order": "antiferromagnetic"}, "notes_on_the_results": {"notes": ["With 2% less and more volume (steps of 0.02 in ln V), and the shape and atoms relaxed, in the same magnetic order, the pressure changes by +1.54 and −1.43 GPa, which is a bulk modulus of 74.4 GPa.", "The integral of the spin density's size, which is 1.16 μB per atom, changes by −1.43% when squeezed and by +1.28% when stretched, so d ln m/d ln V is 0.68.", "The remaining notes are on the crystal's structure and ground state.", "In its magnetic order, a distortion strains the crystal by up to 0.8% and shifts atoms by up to 0.09 Å, which is averaged out in the structure that is given."]}, "run_times": {"this_property": ["r²SCAN relaxation in a fixed cell, 6 runs (22 atoms, 240 k-points, spin-polarised): from 2.6 min (4 steps) to 5.4 min (5 steps) on 16 vCPUs (AMD EPYC), summing to 23 min."]}}